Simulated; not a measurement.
{"formula": "Mg3Ni20B6", "space_group": "Fm-3m", "property": "plasma frequency and Fermi velocity", "method": {"name": "r²SCAN", "program": "The DFT code and BoltzTraP2 26.3.1", "known_error": "In our tests on 28 metals, its plasma frequencies missed the measured ones by 13% in the median and were mostly too high, most of all in the magnets Fe and FeSn, at 1.7 and 2.6 times the measured."}, "notes": ["BoltzTraP2 interpolated the bands from 195 irreducible k-points. The sums over the Fermi surface are at 300 K, without spin–orbit coupling. The plasma frequency is Drude's, unscreened. All electrons are taken to have one mean free path λ, which isn't calculated. Correlations that make electrons heavier are left out."], "values": {"plasma_frequency_eV": 2.07, "rms_fermi_velocity_1e5_m_per_s": 1.91, "resistivity_times_mean_free_path_1e-16_ohm_m2": 25.1}, "structure": {"cell": {"a": 10.465}, "sites": [["Mg", "4a", 0, 0, 0], ["Mg", "8c", 0.25, 0.25, 0.25], ["Ni", "32f", 0.3854, 0.3854, 0.3854], ["Ni", "48h", 0, 0.1703, 0.1703], ["B", "24e", 0.2708, 0, 0]], "relaxed_in": "r²SCAN", "starting_structure": "a measured one from the Crystallography Open Database"}, "ground_state": {"method": "r²SCAN", "program": "dft", "energy_above_hull_meV_per_atom": 0, "magnetic_order": "none"}, "notes_on_the_results": {"notes": ["On their own k-mesh, these sums have 0.44 states per eV and atom at the Fermi level."]}, "run_times": {"this_property": ["r²SCAN single point with band energies, 7 runs (29 atoms, 6×6×6 k-mesh): from 11 s (bands at 20 k-points) to 75 s (bands at 320 k-points) on 16 vCPUs (AMD EPYC), summing to 4.8 min.", "BoltzTraP2, band interpolation and Boltzmann transport, 4 runs (29 atoms): from 5 s (18 bands, 73 irreducible k-points) to 8 s (18 bands, 195 irreducible k-points) on 4 vCPUs (AMD EPYC), summing to 26 s.", "Together these used 78 vCPU-minutes."]}}